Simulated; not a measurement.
{"formula": "Ni2ZnAl2", "space_group": "P-3m1", "property": "electric field gradients and quadrupole couplings", "method": {"name": "r²SCAN", "program": "our DFT code", "known_error": "In our tests on 74 crystals, 83 quadrupole couplings of various elements lay typically 10% from the measured ones, and within 25% four times in five, though small ones can be far off."}, "notes": ["The gradients are for atoms at rest. Vzz is the tensor's principal value of largest size. A coupling is the size of eQVzz/h, for the isotope's tabulated quadrupole moment Q (Stone, IAEA, INDC(NDS)-0833, 2021).", "The gradient at Ni is less sure than the known error says. In our repeats of gradients over 0.3 × 10²¹ V/m² that passed our other checks, our DFT code's and VASP's sizes differed by over a quarter at 17 of 48 sites of Ni and 12 of 44 of Ir, against 4% of all others."], "caution": "Some of these results are doubtful; see the notes after them.", "structure": {"cell": {"a": 4.001, "c": 4.873}, "sites": [["Ni", "2d", "1/3", "2/3", 0.1518], ["Zn", "1a", 0, 0, 0], ["Al", "2d", "1/3", "2/3", 0.6521]], "relaxed_in": "r²SCAN", "starting_structure": "a calculated one from the Alexandria database"}, "values": {"sites": {"Ni": {"Vzz_1e21_V_per_m2": -0.77, "asymmetry": 0.0, "isotope": "61Ni", "quadrupole_coupling_size_MHz": 3.03, "highest_NQR_line_MHz": 1.51}, "Zn": {"Vzz_1e21_V_per_m2": 7.54, "asymmetry": 0.0, "isotope": "67Zn", "quadrupole_coupling_size_MHz": 22.3, "highest_NQR_line_MHz": 6.68}, "Al": {"Vzz_1e21_V_per_m2": -2.7, "asymmetry": 0.0, "Vzz_axis": "along c (towards a neighbouring Ni)", "isotope": "27Al", "quadrupole_coupling_size_MHz": 9.58, "highest_NQR_line_MHz": 2.87}}}, "ground_state": {"method": "r²SCAN", "program": "our DFT code", "energy_above_hull_meV_per_atom": 99, "magnetic_order": "none"}, "notes_on_the_results": {"notes": ["By Löwdin's projections, Al's p orbital along the axis of Vzz holds 0.98 electrons, and the two across it 0.78 each on average. These counts move charge from anions to cations, so they compare only between sites with like neighbours, and to about 0.03 electron. In our tests an imbalance of under 0.2 electron followed the gradient poorly.", "At Ni and Zn, a coarser mesh of k-points may change the gradient by up to a quarter, or by 0.04 × 10²¹ V/m² where it is small."]}, "run_times": {"this_property": ["Our DFT code, r²SCAN single point with electric field gradients (5 atoms, 6,174 k-points): 12 s on 16 vCPUs (Intel Xeon).", "Our DFT code, r²SCAN single point with electric field gradients (5 atoms, 3,159 k-points): 26 s on 4 vCPUs (Intel Xeon).", "Our DFT code, r²SCAN single point (5 atoms, 1,470 k-points): 18 s on 4 vCPUs (Intel Xeon).", "Together these used 6.1 vCPU-minutes."]}}